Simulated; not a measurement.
{"formula": "BaAg2GeSe2S2", "space_group": "C2", "property": "large polarons", "method": {"name": "r²SCAN+rVV10, by Fröhlich's model and Feynman's solution of it, from the band masses, the Born charges and the vibrations at Γ, with the response to a field in r²SCAN", "program": "dft", "known_error": "In our tests on six simple semiconductors and halides, the electrons' coupling lay within 20% of the value that follows from measurements in five (listed by Devreese, arXiv:cond-mat/0004497) and was half of it in CuCl (whose measured phonon we took from memory), and holes, edges of d or f bands and compounds of Pb, Bi or Po weren't tested."}, "notes": ["Spin–orbit coupling is left out. Where an edge is made of the levels of Se, other than s levels, it can change that carrier's mass severalfold, and the other values change with the mass.", "Masses are in electron masses, at the polar phonons' energy from each band edge, and α is the Fröhlich coupling. The model leaves out short-range forces, which can trap a carrier whatever its α.", "Here k is in the reciprocal vectors of the cell that is given.", "The remaining notes are on the crystal's structure and ground state.", "r²SCAN+rVV10 puts Cu's and Ag's filled d levels too high, so such a compound's gap is typically 0.6 to 1.1 eV too narrow, and can close."], "caution": "Some of these results are doubtful; see the notes after them.", "values": {"electron_frohlich_coupling": null, "electron_polaron_binding_meV": null, "electron_polaron_mass_m_e": null, "hole_frohlich_coupling": 1.19, "hole_polaron_binding_meV": 24, "hole_polaron_mass_m_e": 0.51, "mean_longitudinal_polar_phonon_meV": 20}, "structure": {"cell": {"a": 10.664, "b": 6.895, "c": 7.103, "beta": 130.57}, "sites": [["Ag", "4c", 0.1914, 0, 0.6772], ["Ba", "2a", 0, 0.9782, 0], ["Ge", "2b", 0, 0.5046, 0.5], ["Se", "4c", 0.1553, 0.3035, 0.8532], ["S", "4c", 0.1634, 0.6864, 0.4805]], "relaxed_in": "r²SCAN+rVV10", "starting_structure": "a calculated one from the Open Quantum Materials Database"}, "ground_state": {"method": "r²SCAN+rVV10", "program": "dft", "energy_above_hull_meV_per_atom": 4, "magnetic_order": "none"}, "notes_on_the_results": {"notes": ["ε∞ is 6.55 and ε₀ is 11.7, and 1/ε∞ − 1/ε₀, as a mean over directions, is 0.0670. The longitudinal polar modes that screen most lie between 10 and 48 meV. One mean stands for them only roughly.", "Electrons, at Γ: the conductivity mass is 0.24, and α uses ⟨√m⟩² = 0.24. Summed over the polar modes, α is 0.91, and with a mean phonon of 20 meV the length √(ħ/2mω) is 27.9 Å. The polaron is bound by 18.4 meV, and its mass is 0.28. None of these numbers for the electrons counts as a value, since in r²SCAN+rVV10 another valley at the zone-boundary point k = (1, 0, 0), or a flat stretch of the band, lies within 0.05 eV of their edge, and the model leaves that out.", "Holes, at the zone-boundary point k = (1, 0, 0): the conductivity mass is 0.41, and α uses ⟨√m⟩² = 0.42. Summed over the polar modes, α is 1.19, and with a mean phonon of 20 meV the length √(ħ/2mω) is 21.2 Å. The polaron is bound by 24.1 meV, and its mass is 0.51.", "With so narrow a calculated gap, ε∞ and a light band's mass can be far off, and the polarons' values with them."]}, "run_times": {"this_property": ["r²SCAN+rVV10 finite-difference Γ-point phonons with their ground state (8 atoms, 192 k-points): 2.3 min on 16 vCPUs (AMD EPYC).", "r²SCAN DFPT permittivity and Born charges with their ground state (8 atoms, 192 k-points, further k-points of its own for the field's response): 54 s on 16 vCPUs (AMD EPYC).", "r²SCAN+rVV10 single point with band energies, 2 runs (8 atoms, 5×5×5 k-mesh, bands at 105 k-points): 12 to 13 s each on 16 vCPUs (AMD EPYC).", "r²SCAN+rVV10 single point with band energies, 2 runs (8 atoms, 5×5×5 k-mesh, bands at 5 k-points): 25 to 26 s each on 4 vCPUs (AMD EPYC).", "Together these used 61 vCPU-minutes."]}}